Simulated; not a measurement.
{"formula": "Y5MgRh6", "space_group": "Immm", "property": "plasma frequency and Fermi velocity", "method": {"name": "r²SCAN", "program": "The DFT code and BoltzTraP2 26.3.1", "known_error": "In our tests on 28 metals, its plasma frequencies missed the measured ones by 13% in the median and were mostly too high, most of all in the magnets Fe and FeSn, at 1.7 and 2.6 times the measured."}, "notes": ["BoltzTraP2 interpolated the bands from 8410 irreducible k-points. The sums over the Fermi surface are at 300 K, without spin–orbit coupling. The plasma frequency is Drude's, unscreened. All electrons are taken to have one mean free path λ, which isn't calculated. Correlations that make electrons heavier are left out."], "values": {"plasma_frequency_eV": 4.13, "rms_fermi_velocity_1e5_m_per_s": 6.35, "resistivity_times_mean_free_path_1e-16_ohm_m2": 19.3, "lowest_plasma_frequency_eV": 3.7, "highest_plasma_frequency_eV": 4.49, "resistivity_times_mean_free_path_along_best_axis_1e-16_ohm_m2": 17.2, "resistivity_times_mean_free_path_along_worst_axis_1e-16_ohm_m2": 23.2}, "structure": {"cell": {"a": 4.755, "b": 6.781, "c": 14.224}, "sites": [["Y", "2a", 0, 0, 0], ["Y", "4i", 0, 0, 0.3433], ["Y", "4j", 0.5, 0, 0.1699], ["Mg", "2d", 0.5, 0, 0.5], ["Rh", "4h", 0, 0.2543, 0.5], ["Rh", "8l", 0, 0.2502, 0.1656]], "relaxed_in": "r²SCAN", "starting_structure": "a calculated one from the Alexandria database"}, "ground_state": {"method": "r²SCAN", "program": "dft", "energy_above_hull_meV_per_atom": 0, "magnetic_order": "none"}, "notes_on_the_results": {"notes": ["The plasma frequency is 4.49 eV along a, 4.17 along c and 3.70 along b, with a root mean square of 4.13. On their own k-mesh, these sums have 0.31 states per eV and atom at the Fermi level.", "The resistivity times λ is 17.2 × 10⁻¹⁶ Ω m² along a, 18.6 along c and 23.2 along b, with a harmonic mean of 19.3."]}, "run_times": {"this_property": ["r²SCAN single point with band energies, 21 runs (12 atoms, 192 k-points): from 10 s (bands at 65 k-points) to 44 s (bands at 934 k-points) on 16 vCPUs (AMD EPYC), summing to 11 min.", "BoltzTraP2, band interpolation and Boltzmann transport, 5 runs (12 atoms): from 5 s (6 bands, 65 irreducible k-points) to 75 s (8 bands, 2,800 irreducible k-points) on 4 vCPUs (AMD EPYC), summing to 1.8 min.", "BoltzTraP2, band interpolation and Boltzmann transport (12 atoms, 8 bands, 8,410 irreducible k-points): 4.1 min on 32 vCPUs (AMD EPYC).", "Together these used 5.2 vCPU-hours."]}}